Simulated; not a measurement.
{"property": "capture of carriers at a defect's level", "host": "α-Al₂O₃", "formula": "Al2O3", "space_group": "R-3c", "defect": "C on a site of Al next to F on a site of O", "symbol": "C_Al–F_O", "level": "(-2/-3)", "method": "Every value is calculated by DFT, and not measured, in our plane-wave PAW DFT code. Each is under its method's name: the screened hybrid HSE06; DD-r²SCAN, which is r²SCAN with a share of 1/ε∞ = 0.322 of unscreened exact exchange; the middle-range hybrid HISS; or plain r²SCAN, whose gap is too narrow. The cell has 190 sites, on r²SCAN's lattice, with one mean-value k-point and smooth cutoffs centred on 510 eV (HSE06 and HISS) and 570 eV (DD-r²SCAN and r²SCAN). Each charge's start came from a search of many sites, shapes and spins in r²SCAN and HSE06, on an earlier build. HSE06 relaxed those starts. To find two states that a downhill path joins, one charge's structure is then given the other charge and relaxed. Each method relaxed both states at those spins, and followed each along the line through the minima, with closed shells kept unpolarised. Lower electronic states were searched for at both minima's structures, and not at the other points. The points take a looser SCF tolerance than the default, which moved a test's energy by under 0.2 meV. Where the carrier leaves its orbital on the defect, the difference of the two curves is extended as a straight line. Levels have Kumagai and Oba's correction (Phys. Rev. B 89, 195205), and count from that method's own band edges. The ions beyond the cell are added, as a second vibration that a point charge displaces, to the relaxation energies, Huang–Rhys factors, light, barriers and cross-sections. Cross-sections follow Alkauskas, Yan and Van de Walle (Phys. Rev. B 90, 075202), on each method's anharmonic curves. All take HSE06's electron–phonon coupling with the bands within 26 meV of the edge, uncorrected for the cell's charge, and a point charge's Sommerfeld factor at HSE06's harmonic mean mass. That analysis is by our own code. There is no spin–orbit coupling, dispersion term, vibrational entropy or narrowing of the gap by vibrations.", "lab_check": {"result": "This kind missed most of the marks that were set before it was compared with measurements. Only its levels passed. The figures are HSE06's, mostly for Si, Ge and GaN, and no gate oxide or silicon nitride was checked.", "levels": "Passed in HSE06 and DD-r²SCAN, and missed in the other two. 55 of 57 were found, and missed by 0.13 eV on average (10% of the gap), and by up to 0.67. DD-r²SCAN's missed by 0.13, HISS's by 0.18 and r²SCAN's by 0.28. Differences within a host missed by 0.14 eV, which is 90% of their mean size, though those over 0.2 eV had the right sign in 93% of pairs. The only three in oxides (Ga₂O₃ and ZnO) were all about 0.4 eV too shallow (34 to 71% of their depth). HSE06's gaps of GaN and AlN are 8% too narrow, and the other hybrids' 5 to 16% too wide. Oxides' gaps may be further off.", "relaxation_energies": "Missed. 20 were too large by 0.17 eV on average (53% of the measured mean), as an offset and not a factor, and the other hybrids' were larger still. In GaN about 0.07 eV of that comes from how the measured ones are defined. Changes within a host were good to 28%, and those over 0.1 eV had the right sign in 96% of pairs. Ten phonon energies were 37% too low, largely as they leave out the ions beyond the cell.", "light": "Missed. All 16 energies were too low, by 0.45 eV on average (17%; DD-r²SCAN's missed by 12% and HISS's by 11%) and by up to 1.3 in ZnO, though changes over 0.2 eV within a host all had the right sign. Ten widths in GaN were within 11% on average, but their order was unreliable.", "cross_sections": "Missed badly. 30 of 44 got a value. The 16 that release under three times their relaxation energy were off by a median factor of 10, and by up to 10⁵. The other 14 were off by a median factor of about 6,000, and by up to 10¹⁰ or more, nearly all too low, as were all 7 at attractive centres.", "barriers": "Missed. The cross-sections' own had a value for only 11, which missed by 0.02 eV on average, or as much as their size. Of the 16 classical barriers on the curves, 8 were under 0.1 eV, and the rest were 0.12 to 2.3 eV. So a high barrier or a small cross-section here doesn't show that the real capture is slow."}, "known_error": "A random sample, of 69 levels of 25 defects, was repeated in HSE06 in a cell about twice as large, at one k-point. In gaps over 2 eV the levels moved by 0.3% of the gap on average, the relaxation energies by 1.5% of their mean and the barriers by 5% of theirs. In narrower gaps those were 1.3%, 7% and 27%, the last mostly in a few cases. Cross-sections typically moved under twofold, but at worst by over 10⁵ (in Ge). By the later, fuller set of those repeats, about one in nine distances between the minima, and one in seven Huang–Rhys factors, moved by 10% or more. Searching 26 crossings in all coordinates changed their barriers by about 20% of their mean, and lowered 5 by over 0.1 eV. In a small cell, VASP's HSE06 repeated 172 sums of the two relaxation energies to 0.3% of their mean in the wider gaps, and to 0.5% in the narrower. In one more it ended in another electronic state, and was 55% higher. A barrier that rests on an extended curve is rough. Searching 61 defects again, with three times the random moves, found a lower state at 7 of their 183 stable charges (4%).", "definitions": "Q is the mass-weighted distance along the straight line from the higher charge's minimum (x = 0) to the lower's (x = 1). A charge's relaxation energy is its energy at the other's structure above its own minimum. Its phonon energy is from the cell's curvature along Q about that minimum, and its Huang–Rhys factor counts the phonons in its relaxation. A barrier on the curves is the least classical energy at which the two states meet, with the carrier at its band's edge. Tunnelling or a crossing off the line can make a real activation energy far lower, and a repulsive centre's field adds to it. Marcus's is (released − λ)²/4λ, for the mean relaxation energy λ, where the two are within twofold. A capture is inverted if it releases more than the final charge's relaxation energy. Light's energies are vertical ones, between the level and that band's edge. They're given where they lie in the gap and both charges keep the carrier on the defect, and don't show that it glows. A width is at half height, for a Gaussian. It takes one vibration along the line for all those in the cell, and so is narrower than they would give wherever soft and stiff ones both take part. A cross-section is for direct capture by many phonons alone, into one final structure, and is the coefficient over √(3kT/m), with the density-of-states mass. It leaves out capture through excited or hydrogen-like states, other vibrations, Auger capture and light, so a real one can be far larger. The carrier is taken to be in its band, though many oxides trap holes by themselves. A host's atom between the sites, with an empty site beside it, has sometimes just swung aside by about 1 Å, with its bonds whole. A small v is a vacancy.", "notes_with_values_in_HSE06_unless_they_name_another_method": ["Some of these results are doubtful; see the notes after them."], "band_gap_eV": {"HSE06": 8.11, "DD-r²SCAN": 10.15, "HISS": 9.45, "r²SCAN": 7.15}, "level_above_valence_band_eV": {"HSE06": 4.69, "DD-r²SCAN": 5.81, "HISS": 5.31, "r²SCAN": 4.0}, "distance_between_the_minima_u½Å": {"HSE06": 1.29, "DD-r²SCAN": 1.34, "HISS": 1.34, "r²SCAN": 1.24}, "longest_move_of_an_atom_Å": {"HSE06": 0.12, "DD-r²SCAN": 0.12, "HISS": 0.12, "r²SCAN": 0.12}, "part_of_each_relaxation_energy_from_ions_beyond_the_cell_eV": 0.39, "states": [{"charge": -2, "net_spin_μB": 2, "structure_in_HSE06": "One C lies on a 4-fold site of O, with 1 F at 1.25 Å, 3 Al at 2.00 to 2.12 Å and 1 O at 2.59 Å. One F lies 0.76 Å from a 6-fold site of Al, with 1 C at 1.25 Å, 7 O at 2.20 to 2.84 Å and 2 Al at 2.74 to 2.80 Å. Those two atoms are 1.25 Å apart.", "relaxation_energy_eV": {"HSE06": 1.37, "DD-r²SCAN": 1.5, "HISS": 1.51, "r²SCAN": 1.25}, "phonon_energy_meV": {"HSE06": 71, "DD-r²SCAN": 72, "HISS": 72, "r²SCAN": 70}, "Huang_Rhys_factor": {"HSE06": 17.0, "DD-r²SCAN": 19.0, "HISS": 19.0, "r²SCAN": 16.0}}, {"charge": -3, "net_spin_μB": 1, "structure_in_HSE06": "One C lies on a 4-fold site of O, with 1 F at 1.33 Å and 3 Al at 1.91 to 2.05 Å. One F lies 0.84 Å from a 6-fold site of Al, with 1 C at 1.33 Å, 6 O at 2.23 to 2.76 Å and 3 Al at 2.66 to 2.82 Å. Those two atoms are 1.33 Å apart.", "relaxation_energy_eV": {"HSE06": 1.46, "DD-r²SCAN": 1.57, "HISS": 1.58, "r²SCAN": 1.39}, "phonon_energy_meV": {"HSE06": 74, "DD-r²SCAN": 75, "HISS": 75, "r²SCAN": 73}, "Huang_Rhys_factor": {"HSE06": 18.0, "DD-r²SCAN": 19.0, "HISS": 19.0, "r²SCAN": 17.0}}], "electron_capture": {"reaction": "C_Al–F_O(-2) + e⁻ → C_Al–F_O(-3)", "centre": "repulsive", "energy_released_eV": {"HSE06": 3.42, "DD-r²SCAN": 4.34, "HISS": 4.13, "r²SCAN": 3.15}, "Marcus's_barrier_eV": {"HSE06": 0.71, "DD-r²SCAN": 1.28, "HISS": 1.08, "r²SCAN": 0.63}, "emitted_light_eV": {"HSE06": 1.97, "DD-r²SCAN": 2.77, "HISS": 2.55, "r²SCAN": 1.76}, "its_width_at_0_K_eV": {"HSE06": 0.82, "DD-r²SCAN": 0.85, "HISS": 0.85, "r²SCAN": 0.81}, "absorbed_light_that_frees_the_carrier_eV": {"HSE06": 4.79, "DD-r²SCAN": 5.84, "HISS": 5.65, "r²SCAN": 4.4}, "direct_multiphonon_cross_section_at_300_K_cm²": {"HSE06": "under 1e-24", "DD-r²SCAN": "under 1e-24", "HISS": "under 1e-24", "r²SCAN": 4.5e-24}, "in_HSE06": {"coupling_eV_per_u½Å": 0.0087, "coupling_taken_at": "C_Al–F_O(-3)", "Sommerfeld_factor_at_300_K": 0.00023}}, "hole_capture": {"reaction": "C_Al–F_O(-3) + h⁺ → C_Al–F_O(-2)", "centre": "attractive", "energy_released_eV": {"HSE06": 4.69, "DD-r²SCAN": 5.81, "HISS": 5.31, "r²SCAN": 4.0}, "barrier_rests_on_an_extended_curve_in": "HSE06, DD-r²SCAN, HISS and r²SCAN", "barrier_on_the_curves_eV": {"HSE06": "over 2.5", "DD-r²SCAN": "over 2.5", "HISS": "over 2.5"}, "Marcus's_barrier_eV": {"HSE06": 1.9, "DD-r²SCAN": "over 2.5", "HISS": 2.29, "r²SCAN": 1.36}, "emitted_light_eV": {"HSE06": 3.32, "DD-r²SCAN": 4.31, "HISS": 3.8, "r²SCAN": 2.75}, "its_width_at_0_K_eV": {"HSE06": 0.77, "DD-r²SCAN": 0.81, "HISS": 0.81, "r²SCAN": 0.72}, "absorbed_light_that_frees_the_carrier_eV": {"HSE06": 6.15, "DD-r²SCAN": 7.38, "HISS": 6.89, "r²SCAN": 5.39}, "doubts_on_the_cross_section": "In HSE06 the capture releases over three times its relaxation energy, where one vibration gives far too little, and other routes usually take over. An attractive centre often captures much faster through its hydrogen-like states.", "direct_multiphonon_cross_section_at_300_K_cm²": {"HSE06": "under 1e-24", "DD-r²SCAN": "under 1e-24", "HISS": "under 1e-24", "r²SCAN": 1.4e-24}, "in_HSE06": {"coupling_eV_per_u½Å": 0.018, "coupling_taken_at": "C_Al–F_O(-2)", "Sommerfeld_factor_at_300_K": 46.0}}, "agreement_between_methods": {"the_level_lies": {"in the gap's upper half": "HSE06, DD-r²SCAN, HISS and r²SCAN"}, "the_lower_barrier_on_the_curves_is": {"the electron's": "HSE06, DD-r²SCAN, HISS and r²SCAN"}, "the_electron's_capture_is": {"inverted": "HSE06, DD-r²SCAN, HISS and r²SCAN"}, "the_hole's_capture_is": {"inverted": "HSE06, DD-r²SCAN, HISS and r²SCAN"}, "range_of_λ_among_the_hybrids_as_percent_of_its_mean": 9}, "atoms_in_HSE06": {"orbital_that_takes_the_carrier": "By Löwdin's projections at x = 0.5 and one k-point, which can make like atoms differ, it has 52% on C1 (mostly p), 15% on F1 (mostly p), 6% on Al1 (mostly p) and 6% on Al2 (mostly p), and 0% on the half of the atoms that is furthest from the defect.", "bonds_and_near_distances_that_change_most_Å_from_-2_to_-3": ["Al2–C1 2.110 → 1.950", "Al2–O3 2.081 → 2.180", "Al1–C1 2.003 → 1.915", "C1–F1 1.254 → 1.334", "Al3–C1 2.120 → 2.048", "Al2–O4 1.810 → 1.871"], "columns": "atom | place at x = 0, in Å from the defect's middle | move to x = 1, in Å | moments at x = 0 and 1, in μB | Bader charges likewise", "nearest_atoms": ["C1 | -0.30 0.54 0.07 | -0.04 0.10 -0.04 | 1.00 0.52 | -0.25 -0.93", "F1 | 0.30 -0.54 -0.07 | -0.01 0.02 0.09 | 0.32 0.14 | -0.67 -0.70", "Al1 | -2.05 0.47 1.04 | 0.06 -0.01 -0.05 | 0.12 0.04 | 2.56 2.54", "Al2 | 0.55 1.88 -1.33 | -0.01 -0.10 0.05 | 0.11 0.04 | 2.56 2.55", "Al3 | 0.48 1.92 1.47 | -0.04 0.00 -0.06 | 0.10 0.10 | 2.57 2.56", "O1 | -0.62 -2.52 0.16 | -0.01 -0.03 -0.01 | 0.01 0.00 | -1.69 -1.69", "O2 | 2.44 -1.03 0.16 | 0.02 0.00 0.00 | 0.01 0.00 | -1.69 -1.69", "O3 | -0.24 3.14 0.13 | -0.02 0.07 0.03 | 0.02 0.01 | -1.72 -1.72", "O4 | 1.43 3.28 -2.06 | -0.01 -0.03 0.01 | 0.00 0.00 | -1.73 -1.73"]}, "curves_in_HSE06": {"columns": "x | Q in u½Å | the cell's energy in eV above its own minimum, of C_Al–F_O(-2) | of C_Al–F_O(-3). Brackets mark a point that the curve leaves out, as one charge's electrons are changing their state there or before it, and a dash one that wasn't obtained.", "points": ["-1.65 | -2.12 | 2.590 | (6.860)", "-1.20 | -1.54 | 1.394 | 4.899", "-0.78 | -1.00 | 0.597 | 3.280", "-0.38 | -0.48 | 0.140 | 1.989", "0.00 | 0.00 | 0.000 | 1.061", "0.25 | 0.32 | 0.062 | 0.600", "0.50 | 0.64 | 0.246 | 0.268", "0.75 | 0.96 | 0.552 | 0.068", "1.00 | 1.29 | 0.976 | 0.000", "1.36 | 1.75 | 1.783 | 0.141", "1.75 | 2.24 | 2.851 | 0.600", "2.14 | 2.75 | (4.114) | 1.399", "2.55 | 3.28 | – | 2.597"]}, "host_crystal": {"primitive_cell_Å": ["-4.7596 0.0000 0.0000", "2.3798 -4.1219 0.0000", "-2.3798 1.3740 4.3321"], "supercell_matrix": [[-2, -3, -1], [0, 2, -1], [3, 0, -1]], "nearest_image_Å": 12.7, "means_over_directions_in_r²SCAN": {"optical_permittivity": 3.1, "static_permittivity": 10.1, "mean_longitudinal_optical_phonon_meV": 108}, "masses_of_one_band_and_valley_in_HSE06": {"electron": {"density_of_states": 0.38, "harmonic_mean": 0.38}, "hole": {"density_of_states": 2.1, "harmonic_mean": 0.9}}}, "notes_on_the_results": {"notes_with_values_in_HSE06_unless_they_name_another_method": ["This C_Al–F_O(-2) lies 0.64 eV above the lowest that was found at that charge, and so is metastable. The level between the two charges' lowest states is at 5.33 eV from the valence band's edge.", "In C_Al–F_O(-2) an atom has taken another's site."]}, "run_times": ["HSE06 relaxation and search for lower electronic states in our DFT code, 4 runs (190 atoms): 22 to 32 s each on one H100.", "HSE06 in our DFT code: both charges' relaxations, the points of both curves, and the searches for lower electronic states (190 atoms): 181 s on one H100.", "HSE06 relaxation of the perfect supercell, and band edges in the primitive cell, in our DFT code (190 atoms): 22 s on one H200.", "HSE06 electron–phonon couplings with the band edges in our DFT code (190 atoms): 146 s on one H100.", "DD-r²SCAN in our DFT code: both charges' relaxations, the points of both curves, and the searches for lower electronic states (190 atoms): 318 s on one H100.", "DD-r²SCAN relaxation of the perfect supercell, and band edges in the primitive cell, in our DFT code (190 atoms): 15 s on one H100.", "HISS in our DFT code: both charges' relaxations, the points of both curves, and the searches for lower electronic states (190 atoms): 325 s on one H100.", "HISS relaxation of the perfect supercell, and band edges in the primitive cell, in our DFT code (190 atoms): 28 s on one H200.", "r²SCAN in our DFT code: both charges' relaxations, the points of both curves, and the searches for lower electronic states (190 atoms): 946 s on 32 vCPUs (Intel Xeon 6975P-C).", "r²SCAN relaxation of the perfect supercell, and band edges in the primitive cell, in our DFT code (190 atoms): 20 s on 32 vCPUs (Intel Xeon)."]}